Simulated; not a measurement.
{"formula": "SrLa3NiCoO8", "space_group": "Pm", "property": "magnetic ordering temperature, exchange couplings and magnons", "method": {"name": "r²SCAN+U (U = 2.4 eV on Ni and 2.3 eV on Co) fit to collinear orders' energies, with a classical Monte Carlo", "program": "The DFT code and UppASD 6.0.2", "known_error": "On oxides and fluorides with a U it was mostly too low, and came within a quarter of the measured ordering temperature for 7 of 9 in our first test but only 1 of 11 in a second, where it gave 0.1 to 2 times the measured one, and it was far too high for a ferromagnetic iodide."}, "notes": ["The couplings are from the energies of collinear orders, with the relaxed crystal held. 22 runs were made, in cells of up to 56 atoms. The k-meshes have 16 to 32 points.", "The Curie–Weiss temperature is much rougher than an ordering temperature, and can have the wrong sign where couplings compete.", "A coupling's neighbours are the number of such pairs that an atom of its first site has, on average.", "With the same couplings, quantum spins S would have mean-field and Curie–Weiss temperatures (S + 1)/S times as large as these classical ones.", "With a U the couplings and magnons may still be too strong. Classical spins order too low, which can hide that in the temperature.", "The remaining notes are on the crystal's structure and ground state.", "In our tests on oxides, the gap in r²SCAN with a U missed measured ones by 0.5 eV on average, and was about as often too wide as too narrow.", "r²SCAN+U can choose the wrong magnetic order, or give one to a crystal that really has none.", "With a U, an order of the d orbitals can distort a crystal far more than it really does."], "caution": "Some of these results are doubtful; see the notes after them.", "values": {"neel_temperature_K": 90, "mean_field_temperature_K": 319, "curie_weiss_temperature_K": 316, "model_keeps_the_order": true, "magnon_bandwidth_meV": 201, "mean_spins_with_what_they_induce_μB": {"Ni": 2.0, "Co": 2.0}, "chief_couplings": [{"pair": "Ni–Co", "distance_Å": 3.82, "neighbours": 2, "J_meV": 25.6}, {"pair": "Ni–Co", "distance_Å": 3.82, "neighbours": 2, "J_meV": 24.5}, {"pair": "Ni–Ni", "distance_Å": 5.39, "neighbours": 2, "J_meV": -4.4}, {"pair": "Ni–Ni", "distance_Å": 7.63, "neighbours": 4, "J_meV": -5.5}, {"pair": "Co–Co", "distance_Å": 5.4, "neighbours": 2, "J_meV": -3.2}]}, "structure": {"cell": {"a": 5.394, "b": 5.398, "c": 6.941, "beta": 112.86}, "sites": [["Sr", "1a", 0, 0, 0], ["La", "1a", 0.2801, 0, 0.5612], ["La", "1b", 0.5093, 0.5, 0.0075], ["La", "1b", 0.7798, 0.5, 0.5658], ["Ni", "1a", 0.6381, 0, 0.2787], ["Co", "1b", 0.1374, 0.5, 0.2766], ["O", "1a", 0.4677, 0, 0.9359], ["O", "1a", 0.8035, 0, 0.6129], ["O", "1b", 0.3229, 0.5, 0.6452], ["O", "1b", 0.9531, 0.5, 0.9286], ["O", "2c", 0.3893, 0.2593, 0.2878], ["O", "2c", 0.8997, 0.2577, 0.2916]], "relaxed_in": "r²SCAN+U (U = 2.4 eV on Ni and 2.3 eV on Co)", "starting_structure": "a calculated one from the Materials Project"}, "ground_state": {"method": "r²SCAN+U", "program": "dft", "energy_above_hull_meV_per_atom": 0, "magnetic_order": "antiferromagnetic"}, "notes_on_the_results": {"notes": ["They are fitted to E = −Σ J e·e over pairs of unit vectors, so a positive J favours parallel spins. There are 14 couplings, out to 7.6 Å, which take in those of longer bonds. Of the couplings, 9 are too small to tell from none, and taken as none. The fit misses the energies by 0.79 meV per spin, where those energies span 100 meV per spin.", "All of one atom's couplings add up to: Ni +69.6, Co +94.0 meV.", "In the model this order is stable against every small turn, so no spiral, canting or other order lies lower.", "In one direction its order has next to no stiffness, since its layers or chains are hardly coupled or since couplings cancel, and a lone layer or chain of such spins never quite orders. So the Monte Carlo's figure is only an estimate: the temperature at which the order spreads across the finite sample that was simulated, or across one of its layers. Whether and where the real crystal orders would depend on its anisotropy and on quantum fluctuations, which are left out.", "The magnons are from linear spin-wave theory without anisotropy, and a softer mode lies below the long waves, so no speed is given for them.", "The remaining notes are on the crystal's structure and ground state.", "The crystal's relaxation began in space group Amm2 with 14 atoms in the primitive cell, and didn't keep that symmetry."]}, "run_times": {"this_property": ["r²SCAN+U single point, 22 runs (spin-polarised): from 14 s (28 atoms, 32 k-points) to 1.9 min (56 atoms, 18 k-points) on 16 vCPUs, summing to 20 min.", "UppASD, classical Heisenberg Monte Carlo temperature scan with the model's ground state and spin waves (4 spins and 16 couplings per cell, supercells of some thousands of spins): 75 s on 16 vCPUs (AMD EPYC).", "Together these used 5.7 vCPU-hours."]}}